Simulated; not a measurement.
{"formula": "Pb2AcUS6", "space_group": "R3", "property": "orbital make-up of the electronic states", "method": {"name": "r²SCAN+rVV10, with Löwdin's projections of the states", "program": "our DFT code", "known_error": "In our tests on 61 crystals, our DFT code and VASP agreed within 0.05 eV on a centre and 1 point on a share nine times in ten, but another choice of orbitals often changes a share by 10 to 60% of itself, and typically moves a centre by 0.1 eV, or by 0.3 for an early metal's d and 0.7 for a metal's p."}, "notes": ["Our DFT code projects the states on free atoms' orbitals, made orthogonal by Löwdin's method, and our own script averages over energy, so counts and shares are approximate.", "A shell's centre is the mean energy of the middle 80% of its filled states, over all its element's atoms, and its marks are the means around their 10% and 90% points. Its count includes its share of the bonds, so a formally empty shell has one too.", "Energies are from the valence-band top, and states are counted down to −12 eV, or −17 for Pb 6s, Pb 6p, Ac 6d, U 6d and S 3p. A shell may have gaps between its marks, so its centre is a mean and needn't be a level. Weight in a distant band can pull a mark far out, and the centre too.", "In reality the 5f states of U are much changed by spin–orbit coupling and by correlation, which are left out, so their figures are only a rough guide.", "The shares of the highest filled and the lowest empty state are means over any states that are degenerate with them. Those within 0.3 eV can differ, since a flatter band nearby can outweigh that state.", "The rest of the states lies in shells that aren't named, such as most elements' outer s, or in no orbital, as between the atoms. Most metals' empty p shells aren't projected on, so their neighbours' counts and shares take in part of that weight.", "The d shells of Ac and U are wide enough to take in part of the neighbours' states, so their weight in the filled states can be too high.", "The f shell of Ac is empty in the free atom, so its count is mixed in from other states, and its weight in the filled states depends much on the projection.", "These states are calculated without spin–orbit coupling, which would split Pb 6p.", "The remaining notes are on the crystal's structure and ground state.", "A partly filled 5f shell has several states in r²SCAN, and a calculation can end in one that is up to 0.1 eV per atom above the lowest, with another gap and another ranking of the magnetic orders.", "The ground state's moments on uranium are the spins alone, without the orbital moments that spin–orbit coupling brings. The real moments on uranium, and their order, may be quite different, or they may vanish.", "r²SCAN puts the filled 5f levels of uranium too high and the empty ones too low, so the real gap may be much wider than r²SCAN's.", "With spin–orbit coupling a gap in r²SCAN+rVV10 is usually too narrow, so it needn't be nearer the real one than the gap without.", "r²SCAN+rVV10 can choose the wrong magnetic order, or give one to a crystal that really has none."], "values": {"filled_shells": {"Pb 6s": {"electrons_per_atom": 1.9, "centre_eV": -6.48, "lower_mark_eV": -9.1, "upper_mark_eV": -0.7}, "Pb 6p": {"electrons_per_atom": 1.4, "centre_eV": null, "lower_mark_eV": null, "upper_mark_eV": -1.6}, "Ac 6d": {"electrons_per_atom": 1.7, "centre_eV": null, "lower_mark_eV": null, "upper_mark_eV": -1.1}, "Ac 5f": {"electrons_per_atom": 0.5, "centre_eV": -3.02, "lower_mark_eV": -10.8, "upper_mark_eV": -0.7}, "U 6d": {"electrons_per_atom": 2.6, "centre_eV": null, "lower_mark_eV": null, "upper_mark_eV": -1.3}, "U 5f": {"electrons_per_atom": 2.8, "centre_eV": -0.82, "lower_mark_eV": -2.2, "upper_mark_eV": 0.0}, "S 3p": {"electrons_per_atom": 4.5, "centre_eV": -1.92, "lower_mark_eV": -3.6, "upper_mark_eV": -0.7}}, "shares_within_0.3_eV_of_the_valence_band_top_percent": {"U 5f": 69, "S 3p": 23, "Pb 6s": 4, "U 6d": 1, "Ac 6d": 1, "the rest": 1}, "shares_within_0.3_eV_of_the_conduction_band_bottom_percent": {"U 5f": 71, "S 3p": 18, "Ac 6d": 4, "Pb 6p": 2, "Ac 5f": 1, "the rest": 4}, "shares_of_the_highest_filled_state_percent": {"U 5f": 87, "S 3p": 10, "Pb 6s": 1, "the rest": 1}, "shares_of_the_lowest_empty_state_percent": {"U 5f": 71, "S 3p": 16, "Ac 6d": 5, "Pb 6p": 3, "Ac 5f": 1, "U 6d": 1, "the rest": 4}}, "structure": {"cell": {"a": 7.315, "c": 18.573}, "sites": [["Pb", "3a", 0, 0, 0], ["Pb", "3a", 0, 0, 0.4922], ["Ac", "3a", 0, 0, 0.2078], ["U", "3a", 0, 0, 0.6986], ["S", "9b", 0.0038, 0.3844, 0.437], ["S", "9b", 0.0568, 0.6708, 0.2749]], "relaxed_in": "r²SCAN+rVV10", "starting_structure": "a calculated one from the Alexandria database"}, "ground_state": {"method": "r²SCAN+rVV10", "program": "our DFT code", "energy_above_hull_meV_per_atom": 95, "magnetic_order": "antiferromagnetic"}, "notes_on_the_results": {"notes": ["Part of Pb 6p lies far down, among the s bands, which pull its lower mark down to −11.6 eV, and can pull its centre too, which comes out at −3.70 eV, so neither is given as a value.", "Part of Ac 6d lies far down, among the s bands, which pull its lower mark down to −11.8 eV, and can pull its centre too, which comes out at −4.14 eV, so neither is given as a value.", "Part of U 6d lies far down, among the s bands, which pull its lower mark down to −11.8 eV, and can pull its centre too, which comes out at −4.41 eV, so neither is given as a value.", "The remaining notes are on the crystal's structure and ground state.", "The spins lie 7.3 Å or more apart and hardly couple, so they would be paramagnetic at all but the lowest temperatures."]}, "run_times": {"this_property": ["Our DFT code, r²SCAN+rVV10 single point with density of states (20 atoms, 48 k-points, 405-point k-mesh for the density of states, spin-polarised): 4.4 min on 16 vCPUs (AMD EPYC)."]}}